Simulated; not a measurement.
{"material": "amorphous SiO₂/largely crystalline HfO₂ with an oxide layer of 75% Zr and 25% Ce", "family": "dipole layers between amorphous silica and largely crystalline hafnia", "design": {"dopant": "Ce", "codopant": "Zr", "share": 75}, "added_cations_1e14_per_cm2": {"Ce": 1.81, "Zr": 5.44}, "method": "Learned potentials made this structure. NEP89 quenched the two films, and PET-MAD relaxed them, and then, with every mass set to 25 u, melted the middle of the stack at 5000 K, held it at 3200 K for 4.5 ps, cooled it to 1400 K in 9 ps and then to 100 K, and relaxed it. r²SCAN at 500 eV (PAW, Γ point, dipole correction) then relaxed it for up to 12 steps, towards 0.12 eV/Å. Atoms tagged 0 stayed where the potentials put them, and those tagged 2 moved as one body. The undoped stacks' and crystalline oxides' values were calculated beforehand in the DFT code, with the same PAW files. A threshold shift is the vacuum step of a blank, which is the same stack with a layer of HfO₂, less this stack's.", "check_against_measurements": "This method missed its check: for six elements, differences between mean shifts were 0.32 V off, where 0.25 was allowed and predicting no change gives 0.44. That supports a large change's direction, and not its size. The other quantities are unchecked. No measured shift was compared for Ce. No measured shift was compared for Zr.", "limits": "There is no silicon channel, gate metal or fixed charge, and the layer was put at the interface by hand. The potentials have no explicit long-range electrostatics. PET-MAD's energies favour large dipoles more than r²SCAN's do, so it probably exaggerates differences between layers. The slab's free faces can set its gap. The melt's height is fixed by an assumed volume for each oxide, which the added thickness mostly repeats.", "note": "This is one small glass. Its step scatters from glass to glass by 0.6 to 1.2 V, depending on the layer, so only the mean of many is a prediction. A state's shares are as the DFT code divides it among the atoms, and another division would give other shares.", "zero_of_the_shifts": "The blank only adds HfO₂ to HfO₂, which should shift nothing, yet its vacuum step lies 0.26 ± 0.05 V from that of the stack with no layer, for an unknown cause. So the zero of these shifts is unsure by about that much, and those from the blank were mostly more negative than the measured ones.", "threshold_shift_of_all_cells_V": {"mean": -0.289, "standard_error": 0.06, "cells": 124, "mean_from_the_stack_with_no_layer": -0.02}, "r2SCAN": {"vacuum_step_hafnia_less_silica_eV": -1.333, "slab_gap_eV": 1.898, "highest_filled_state_shares": {"O": 0.95, "Si": 0.0, "Hf": 0.04, "Zr": 0.01, "Ce": 0.0}, "lowest_empty_state_shares": {"O": 0.03, "Si": 0.0, "Hf": 0.0, "Zr": 0.0, "Ce": 0.97}, "threshold_shift_V": -0.255, "largest_force_left_eV_per_angstrom": 0.084, "dopants": {"Ce": {"effective_coordination_number": 5.73, "oxygen_bond_angstrom": 2.257, "share_of_its_oxygens_on_Si": 0.31, "share_of_its_oxygens_on_Hf": 0.54}, "Zr": {"effective_coordination_number": 5.47, "oxygen_bond_angstrom": 2.111, "share_of_its_oxygens_on_Si": 0.18, "share_of_its_oxygens_on_Hf": 0.79}}, "Si_O_Si_bridges": 44, "oxygens_on_one_Si": 8, "O_O_bonds": 0}, "structure_from_the_learned_potentials": {"cell_angstrom": [10.5, 10.5, 29.0], "elements": "O Si O O Si O O O O O O O Si Si O O Si Si O O Si O O O O O O Si Si O Si Si O Si Si Si O Si O O O Si Si O O O O O Si Si O O Si Si O O O O O O Si O O O O Si O O O O Si O O O O Hf O O Hf O O O O O O O Hf O O O O O O Hf O O O O Hf O O O Hf Hf O O Hf Hf O O O O O O O O Hf O Hf O Hf Hf O Hf O Hf O Hf O Hf Hf O Hf O O Hf O Hf Hf O O Hf O Hf Zr O O Zr Ce O O O Zr O Zr O O Ce O O Zr O O O O O O Zr", "tags": "111010100010011100000100100111111011000101011111000100100001010010110010122222112211112221212122112212111122211111121222122221212111212122211211111111111111111111111111", "positions_angstrom": [[1.706, 5.999, 9.384], [0.984, 7.263, 10.21], [10.485, 1.652, 10.375], [10.174, 3.996, 5.131], [5.248, 1.908, 11.61], [6.128, 1.006, 5.609], [5.561, 1.607, 10.034], [4.032, 7.667, 8.232], [0.287, 7.834, 7.447], [8.171, 8.088, 7.796], [3.777, 1.31, 11.981], [9.475, 1.37, 5.522], [5.433, 10.312, 6.503], [2.779, 4.75, 9.273], [10.138, 8.136, 9.688], [8.567, 2.779, 11.759], [9.619, 8.668, 8.196], [2.504, 10.096, 6.765], [2.319, 4.42, 5.509], [2.261, 8.677, 5.962], [0.765, 8.012, 5.902], [6.863, 7.158, 9.829], [1.303, 0.606, 6.392], [10.314, 9.224, 5.292], [6.717, 8.822, 11.953], [5.412, 8.695, 6.186], [7.575, 3.194, 5.433], [9.475, 3.38, 13.013], [2.889, 0.989, 13.312], [4.086, 5.098, 10.137], [5.883, 7.782, 10.983], [8.933, 1.458, 10.838], [10.124, 4.153, 9.744], [4.936, 7.294, 6.928], [4.524, 5.027, 11.699], [0.605, 3.146, 10.559], [6.409, 2.52, 7.735], [6.594, 1.3, 8.796], [6.242, 6.45, 7.375], [2.069, 3.417, 9.945], [8.523, 5.543, 8.355], [7.353, 10.185, 12.583], [10.264, 0.127, 6.176], [8.749, 0.138, 11.784], [0.491, 3.465, 12.181], [2.227, 8.291, 10.313], [3.211, 5.108, 12.649], [3.293, 10.074, 14.035], [9.132, 2.937, 5.839], [0.816, 5.0, 5.763], [6.099, 10.469, 7.986], [8.044, 1.248, 9.498], [6.217, 2.586, 6.11], [9.75, 4.507, 8.228], [9.266, 2.284, 14.233], [9.269, 3.171, 7.443], [0.504, 5.069, 7.361], [4.152, 6.164, 6.052], [0.719, 6.55, 5.199], [4.712, 8.771, 10.334], [3.755, 4.588, 6.282], [6.97, 4.019, 15.436], [2.544, 9.824, 8.357], [3.454, 4.271, 7.846], [0.621, 6.718, 11.681], [7.463, 6.754, 8.368], [5.286, 3.546, 11.893], [6.334, 0.974, 12.469], [3.888, 0.28, 6.362], [4.923, 3.544, 5.784], [3.408, 8.711, 9.313], [9.679, 10.195, 7.639], [1.453, 2.39, 17.918], [2.702, 2.46, 21.849], [10.477, 2.451, 22.044], [4.106, 7.701, 22.339], [2.735, 0.703, 23.8], [7.986, 0.703, 23.8], [7.992, 2.453, 16.121], [9.129, 9.356, 18.07], [10.47, 5.948, 22.048], [7.98, 4.202, 23.815], [9.215, 2.162, 18.06], [6.633, 7.686, 19.762], [2.112, 6.789, 14.847], [3.968, 5.942, 18.357], [9.353, 4.198, 22.339], [2.73, 4.2, 23.81], [0.296, 0.696, 23.859], [3.799, 7.852, 16.601], [2.694, 5.946, 21.852], [6.651, 2.689, 17.857], [7.944, 5.946, 21.854], [7.764, 5.928, 19.697], [7.953, 2.462, 21.854], [10.477, 9.446, 22.04], [6.665, 0.77, 16.15], [3.717, 0.763, 20.323], [1.444, 2.451, 23.432], [7.983, 7.699, 23.805], [6.492, 5.826, 17.829], [5.542, 7.706, 23.869], [5.046, 7.782, 18.389], [7.835, 9.504, 16.134], [9.516, 4.864, 13.622], [9.118, 4.194, 20.042], [4.106, 4.202, 22.339], [6.695, 2.454, 23.436], [5.223, 9.45, 22.047], [8.985, 0.664, 20.243], [1.269, 0.652, 19.612], [1.58, 4.271, 16.063], [9.162, 7.725, 20.182], [3.907, 4.156, 20.157], [3.723, 0.546, 16.517], [0.292, 7.699, 23.864], [5.164, 4.15, 18.434], [5.546, 0.702, 23.862], [9.358, 7.697, 22.336], [5.539, 4.202, 23.868], [0.229, 0.65, 17.717], [4.112, 0.704, 22.335], [2.731, 7.699, 23.807], [6.69, 5.951, 23.439], [5.228, 2.455, 22.046], [7.864, 2.394, 19.661], [5.22, 5.954, 22.053], [7.779, 9.509, 19.694], [2.701, 9.449, 21.851], [2.517, 5.996, 19.803], [10.459, 7.776, 18.56], [9.257, 0.494, 16.138], [1.443, 9.446, 23.432], [3.886, 7.662, 20.171], [7.953, 9.449, 21.852], [2.579, 2.37, 19.745], [0.289, 4.198, 23.865], [9.363, 0.698, 22.334], [6.693, 9.451, 23.433], [6.618, 4.224, 19.892], [1.364, 6.254, 17.937], [1.439, 5.946, 23.436], [4.2, 9.59, 18.568], [5.368, 0.68, 17.746], [2.87, 5.865, 16.439], [0.654, 9.125, 14.923], [4.069, 2.362, 18.267], [7.802, 5.647, 16.244], [1.225, 5.588, 13.357], [6.579, 0.669, 19.496], [9.116, 6.208, 18.083], [8.008, 9.927, 14.064], [2.866, 2.528, 16.233], [9.201, 4.164, 16.455], [2.56, 9.566, 19.75], [1.3, 9.281, 17.803], [1.229, 0.892, 15.922], [0.08, 4.214, 18.046], [7.882, 7.55, 15.706], [5.385, 6.453, 11.834], [2.555, 9.402, 15.739], [1.343, 7.747, 20.002], [6.492, 9.225, 17.676], [1.28, 0.864, 13.043], [3.123, 2.251, 14.318], [1.434, 4.24, 19.78], [4.142, 4.226, 16.504], [10.36, 0.275, 14.297]]}, "structure_after_r2SCAN": {"cell_angstrom": [10.5, 10.5, 29.0], "elements": "O Si O O Si O O O O O O O Si Si O O Si Si O O Si O O O O O O Si Si O Si Si O Si Si Si O Si O O O Si Si O O O O O Si Si O O Si Si O O O O O O Si O O O O Si O O O O Si O O O O Hf O O Hf O O O O O O O Hf O O O O O O Hf O O O O Hf O O O Hf Hf O O Hf Hf O O O O O O O O Hf O Hf O Hf Hf O Hf O Hf O Hf O Hf Hf O Hf O O Hf O Hf Hf O O Hf O Hf Zr O O Zr Ce O O O Zr O Zr O O Ce O O Zr O O O O O O Zr", "tags": "111010100010011100000100100111111011000101011111000100100001010010110010122222112211112221212122112212111122211111121222122221212111212122211211111111111111111111111111", "positions_angstrom": [[1.733, 6.018, 9.353], [0.978, 7.252, 10.194], [10.503, 1.712, 10.286], [10.174, 3.996, 5.131], [5.256, 1.904, 11.564], [6.128, 1.006, 5.609], [5.626, 1.678, 10.011], [4.032, 7.667, 8.232], [0.287, 7.834, 7.447], [8.171, 8.088, 7.796], [3.815, 1.168, 11.683], [9.475, 1.37, 5.522], [5.433, 10.312, 6.503], [2.804, 4.773, 9.269], [10.129, 8.129, 9.689], [8.505, 2.838, 11.581], [9.619, 8.668, 8.196], [2.504, 10.096, 6.765], [2.319, 4.42, 5.509], [2.261, 8.677, 5.962], [0.765, 8.012, 5.902], [6.848, 7.118, 9.822], [1.303, 0.606, 6.392], [10.314, 9.224, 5.292], [6.74, 8.837, 11.824], [5.412, 8.695, 6.186], [7.575, 3.194, 5.433], [9.365, 3.412, 12.875], [2.86, 0.824, 12.95], [4.1, 5.125, 10.147], [5.863, 7.759, 10.95], [8.949, 1.509, 10.709], [10.145, 4.209, 9.742], [4.936, 7.294, 6.928], [4.524, 5.028, 11.711], [0.62, 3.192, 10.532], [6.409, 2.52, 7.735], [6.594, 1.3, 8.796], [6.242, 6.45, 7.375], [2.1, 3.457, 9.98], [8.523, 5.543, 8.355], [7.379, 10.191, 12.425], [10.264, 0.127, 6.176], [8.788, 0.192, 11.664], [0.412, 3.532, 12.144], [2.205, 8.294, 10.31], [3.225, 5.125, 12.675], [3.235, 9.888, 13.641], [9.132, 2.937, 5.839], [0.816, 5.0, 5.763], [6.099, 10.469, 7.986], [8.079, 1.212, 9.394], [6.217, 2.586, 6.11], [9.75, 4.507, 8.228], [9.287, 2.201, 13.968], [9.269, 3.171, 7.443], [0.504, 5.069, 7.361], [4.152, 6.164, 6.052], [0.719, 6.55, 5.199], [4.684, 8.742, 10.336], [3.755, 4.588, 6.282], [7.016, 3.788, 15.042], [2.544, 9.824, 8.357], [3.454, 4.271, 7.846], [0.612, 6.647, 11.642], [7.463, 6.754, 8.368], [5.244, 3.525, 11.906], [6.36, 0.978, 12.413], [3.888, 0.28, 6.362], [4.923, 3.544, 5.784], [3.388, 8.705, 9.306], [9.679, 10.195, 7.639], [1.561, 2.322, 17.449], [2.804, 2.307, 21.412], [10.578, 2.299, 21.607], [4.208, 7.548, 21.902], [2.836, 0.55, 23.363], [8.088, 0.551, 23.364], [8.057, 2.244, 15.804], [9.265, 9.206, 17.656], [10.572, 5.795, 21.611], [8.082, 4.05, 23.378], [9.334, 2.001, 17.713], [6.748, 7.498, 19.37], [2.134, 6.984, 14.683], [4.118, 5.784, 17.943], [9.455, 4.046, 21.903], [2.832, 4.047, 23.373], [0.397, 0.544, 23.422], [4.013, 7.679, 16.192], [2.796, 5.793, 21.415], [6.753, 2.515, 17.487], [8.045, 5.793, 21.417], [7.878, 5.777, 19.224], [8.055, 2.309, 21.417], [10.579, 9.294, 21.603], [6.752, 0.567, 15.817], [3.827, 0.61, 19.878], [1.546, 2.298, 22.995], [8.085, 7.546, 23.368], [6.665, 5.632, 17.36], [5.644, 7.553, 23.432], [5.186, 7.619, 17.977], [7.978, 9.311, 15.835], [9.265, 4.862, 13.571], [9.24, 4.055, 19.608], [4.208, 4.05, 21.902], [6.797, 2.301, 22.999], [5.325, 9.298, 21.61], [9.095, 0.49, 19.818], [1.402, 0.528, 19.137], [1.691, 4.336, 15.375], [9.28, 7.581, 19.743], [4.021, 4.013, 19.724], [3.814, 0.422, 16.102], [0.394, 7.547, 23.427], [5.309, 4.001, 18.005], [5.648, 0.55, 23.425], [9.46, 7.544, 21.899], [5.641, 4.05, 23.431], [0.349, 0.524, 17.278], [4.214, 0.551, 21.898], [2.833, 7.546, 23.37], [6.792, 5.799, 23.002], [5.329, 2.302, 21.61], [7.952, 2.207, 19.26], [5.321, 5.801, 21.616], [7.885, 9.343, 19.281], [2.802, 9.297, 21.414], [2.652, 5.846, 19.379], [10.582, 7.621, 18.14], [9.344, 0.391, 15.786], [1.545, 9.294, 22.995], [3.995, 7.511, 19.741], [8.055, 9.297, 21.415], [2.7, 2.23, 19.307], [0.391, 4.045, 23.429], [9.465, 0.546, 21.897], [6.795, 9.298, 22.997], [6.73, 4.085, 19.483], [1.52, 6.073, 17.549], [1.541, 5.794, 22.999], [4.303, 9.413, 18.14], [5.425, 0.511, 17.359], [3.047, 5.768, 16.06], [0.563, 9.003, 14.522], [4.194, 2.214, 17.858], [7.965, 5.421, 15.638], [1.195, 5.552, 13.355], [6.682, 0.507, 19.11], [9.285, 6.069, 17.646], [8.116, 9.847, 13.824], [2.978, 2.334, 15.821], [9.266, 3.957, 16.13], [2.671, 9.413, 19.316], [1.424, 9.122, 17.349], [1.31, 0.741, 15.496], [0.141, 4.082, 17.724], [8.007, 7.405, 15.307], [5.401, 6.448, 11.857], [2.516, 9.118, 15.294], [1.458, 7.604, 19.58], [6.635, 9.047, 17.351], [1.269, 0.747, 12.632], [3.157, 2.095, 13.917], [1.548, 4.088, 19.391], [4.207, 4.053, 16.105], [10.333, 0.168, 13.886]]}, "run_times": ["melt and quench of 2 cells with the learned potential PET-MAD, 64 runs (168 atoms): 2,177 to 7,781 s each on 4 vCPUs (AMD EPYC, Intel Xeon).", "r²SCAN relaxation, 128 runs (168 atoms): 385 to 3,536 s each on 16 vCPUs (AMD EPYC, Intel Xeon).", "HSE06 single point, 4 runs (168 atoms): 550 to 2,776 s each on 16 vCPUs (AMD EPYC, Intel Xeon)."]}